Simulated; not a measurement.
{"formula": "SrCaPd2As2", "space_group": "P-3m1", "property": "orbital make-up of the electronic states", "method": {"name": "r²SCAN, with Löwdin's projections of the states", "program": "our DFT code", "known_error": "In our tests on 61 crystals, our DFT code and VASP agreed within 0.05 eV on a centre and 1 point on a share nine times in ten, but another choice of orbitals often changes a share by 10 to 60% of itself, and typically moves a centre by 0.1 eV, or by 0.3 for an early metal's d and 0.7 for a metal's p."}, "notes": ["Our DFT code projects the states on free atoms' orbitals, made orthogonal by Löwdin's method, and our own script averages over energy, so counts and shares are approximate.", "A shell's centre is the mean energy of the middle 80% of its filled states, over all its element's atoms, and its marks are the means around their 10% and 90% points. Its count includes its share of the bonds, so a formally empty shell has one too.", "Energies are from the Fermi level, and states are counted down to −12 eV, or −17 for As 4s and As 4p. A shell may have gaps between its marks, so its centre is a mean and needn't be a level. Weight in a distant band can pull a mark far out, and the centre too.", "Densities of states are of both spins, and are converged to about 5%, except beside narrow peaks and in dips. Those at the Fermi level are averaged over about 0.1 eV, so beside a steep edge they take in its tail.", "The rest of the states lies in shells that aren't named, such as most elements' outer s, or in no orbital, as between the atoms. Most metals' empty p shells aren't projected on, so their neighbours' counts and shares take in part of that weight.", "The empty d shells of Sr and Ca are projected on for the shares, and not for the counts.", "The d shells of Sr and Ca are wide enough to take in part of the neighbours' states, so their weight at the Fermi level can be too high."], "values": {"filled_shells": {"Pd 4d": {"electrons_per_atom": 9.4, "centre_eV": -2.87, "lower_mark_eV": -4.4, "upper_mark_eV": -1.2}, "As 4s": {"electrons_per_atom": 1.7, "centre_eV": -10.85, "lower_mark_eV": -11.2, "upper_mark_eV": -6.9}, "As 4p": {"electrons_per_atom": 4.2, "centre_eV": -2.57, "lower_mark_eV": -4.7, "upper_mark_eV": -0.3}}, "states_at_the_fermi_level_per_eV_per_atom": 0.68, "mean_states_per_eV_per_atom_in_ranges_from_the_fermi_level": {"−1.5 to 0 eV": 0.72, "−0.3 to 0 eV": 0.95, "0 to 0.3 eV": 0.36, "0 to 1.5 eV": 0.2}, "shares_at_the_fermi_level_percent": {"As 4p": 48, "Pd 4d": 32, "Sr 4d": 8, "Ca 3d": 8, "As 4s": 1, "the rest": 4}, "states_at_the_fermi_level_per_eV_per_atom_of_its_element": {"Sr 4d": 0.33, "Ca 3d": 0.31, "Pd 4d": 0.64, "As 4s": 0.02, "As 4p": 0.97}}, "structure": {"cell": {"a": 4.254, "c": 8.629}, "sites": [["Sr", "1a", 0, 0, 0], ["Ca", "1b", 0, 0, 0.5], ["Pd", "2d", "1/3", "2/3", 0.2626], ["As", "2d", "1/3", "2/3", 0.7404]], "relaxed_in": "r²SCAN", "starting_structure": "a calculated one from the Alexandria database"}, "ground_state": {"method": "r²SCAN", "program": "our DFT code", "energy_above_hull_meV_per_atom": 6, "magnetic_order": "none"}, "notes_on_the_results": {"notes": ["Within 1.5 eV of the Fermi level the density of states, per eV and atom and averaged over about 0.1 eV, is highest (1.00) at −0.10 eV. It stays above half of that from −1.23 to +0.08 eV. Within 1.5 eV of the Fermi level it is lowest (0.12) at +1.45 eV."]}, "run_times": {"this_property": ["Our DFT code, r²SCAN single point with density of states, 2 runs (6 atoms, 400 k-points, 2,592-point k-mesh for the density of states): 11 to 12 s each on 16 vCPUs (AMD EPYC).", "Of these, the runs added for the analysis of the shells (methods run: r²SCAN) used 2.9 vCPU-minutes.", "Of these, the runs added for the analysis of the Fermi level (methods run: r²SCAN) used 3.2 vCPU-minutes.", "A calculation may also rest on runs that weren't added for it."]}}